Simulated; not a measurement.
{"formula": "TaNb5C4", "space_group": "C2/m", "property": "surface energy and work function", "of": {"face": "(0 0 1)", "termination": "half a plane of Nb, with Nb at 1.05 Å and C at 1.51 Å beneath it as cut"}, "method": {"name": "r²SCAN on a slab", "program": "dft", "known_error": "In our r²SCAN tests, work functions were 0.2 eV too low on average and up to 0.7 (37 faces of 16 crystals), and five elements' mean surface energies within 21% of measurement; compounds' are untested."}, "notes": ["The surface stress is rough: in our test on one face of a metal, it went from 0.8 to 1.9 N/m with the mesh and the thickness.", "The cut leaves half of one plane on each side, and a face that ends in a whole plane can have very different values.", "The cut breaks 42.0 Nb–Nb (3.13 to 3.25 Å), 9.3 Nb–C (2.21 Å) and 4.7 Ta–Nb (3.13 Å) bonds per nm², for the two new faces together.", "The slab is bare and stoichiometric. A learned potential (PET-OMat) chose its cut and starting positions, from which r²SCAN relaxed it. A reconstruction may have been missed, and no other thickness was tried.", "The values leave out spin–orbit coupling."], "structure": {"cell": {"a": 13.698, "b": 3.128, "c": 6.27, "beta": 103.81}, "sites": [["Ta", "2a", 0, 0, 0], ["Nb", "2c", 0, 0, 0.5], ["Nb", "4i", 0.3333, 0, 0.6725], ["Nb", "4i", 0.3338, 0, 0.155], ["C", "4i", 0.1662, 0, 0.0859], ["C", "4i", 0.4969, 0, 0.7483]], "relaxed_in": "r²SCAN", "starting_structure": "a calculated one from the Alexandria database", "slab": {"atoms": 60, "thickness_A": 18.3, "surface_cell": {"a": 6.26, "b": 7.03, "gamma": 77.1}}}, "values": {"surface_energy_J_per_m2": 2.79, "work_function_eV": 3.27, "tensile_surface_stress_averaged_over_directions_N_per_m": 0.7, "outer_atoms_move_out_from_slab_middle_A": {"Nb": -0.22}}, "ground_state": {"method": "r²SCAN", "program": "dft", "energy_above_hull_meV_per_atom": 56, "magnetic_order": "none"}, "notes_on_the_results": {"notes": ["Another cut of this face gives 2.87 J/m², as the mean of its two sides."]}, "run_times": {"this_property": ["The learned potential PET-OMat, first guess at the structure, which DFT may not use (10 atoms): 13 s on 4 vCPUs (AMD EPYC).", "The learned potential PET-OMat, screening and relaxations of candidate slabs, 4 runs (at most 112 atoms): from 44 s (1 face) to 5.8 min (17 faces) on 16 vCPUs (AMD EPYC), summing to 9.3 min.", "r²SCAN relaxation in a fixed cell (20 atoms, 72 k-points, cell with vacuum, 5 steps): 61 s on 4 vCPUs (Intel Xeon 6975P-C).", "r²SCAN relaxation in a fixed cell, 2 runs (60 atoms, cell with vacuum): 6 s (36 k-points, 6 steps) and 6 s (30 k-points, 7 steps) on one H100 GPU.", "r²SCAN single point, 2 runs: 45 s (20 atoms, 162 k-points, cell with vacuum) and 73 s (10 atoms, 1,620 k-points) on 4 vCPUs.", "r²SCAN single point, 2 runs: 4 s (20 atoms, 819 k-points) and 5 s (60 atoms, 72 k-points, cell with vacuum) on one H100 GPU.", "r²SCAN single point, 2 runs: 55 s (20 atoms, 792 k-points) and 78 s (60 atoms, 63 k-points, cell with vacuum) on 16 vCPUs.", "r²SCAN relaxation in a fixed cell (30 atoms, 72 k-points, cell with vacuum, 6 steps): 52 s on 16 vCPUs (AMD EPYC).", "r²SCAN single point, 2 runs: 19 s (10 atoms, 1,584 k-points) and 63 s (30 atoms, 144 k-points, cell with vacuum) on 16 vCPUs (AMD EPYC).", "Together these used 3.9 vCPU-hours and 21 s of an H100.", "These runs were for 4 cuts of its faces together."]}}